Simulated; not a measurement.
{"formula": "Na2TlInO4", "space_group": "P2/m", "property": "refractive index and optical absorption", "method": {"name": "r²SCAN by independent particles, moved to HSE06's gap, without excitons, local fields, phonons or spin–orbit coupling", "program": "dft", "known_error": "In our tests on 54 crystals with direct gaps over 1.2 eV, it missed the refractive index measured below the gap by 3% on average, while Abbe numbers were about a quarter too high, and absorption near the edge was often only half the measured."}, "notes": ["If p, d or f levels of Tl form a band edge, spin–orbit coupling mixes them, which can brighten a weak or forbidden transition, though not one that parity forbids.", "The onsets share the error of HSE06's gap. In our tests on 31 oxides and halides of Zn, Cd, Ga, In, Ge, Sn or Sb, HSE06's gap was nearly always narrower than the measured one, by 0.55 eV on average.", "The remaining notes are on the crystal's structure and ground state.", "The gap of an oxide of Zn, Cd, In or tetravalent Sn in r²SCAN is often half the real one."], "structure": {"cell": {"a": 5.732, "b": 3.299, "c": 5.782, "beta": 109.29}, "sites": [["Na", "1a", 0, 0, 0], ["Na", "1e", 0.5, 0.5, 0], ["Tl", "1f", 0, 0.5, 0.5], ["In", "1g", 0.5, 0, 0.5], ["O", "2m", 0.252, 0, 0.722], ["O", "2n", 0.2709, 0.5, 0.2824]], "relaxed_in": "r²SCAN", "starting_structure": "a calculated one from the Alexandria database"}, "values": {"refractive_index_at_long_wavelengths": 2.0, "electronic_permittivity": 3.99, "refractive_index_at_589_nm": 2.08, "refractive_index_at_589_nm_by_polarisation": {"perpendicular to the ab plane": 2.0, "along b": 2.11, "along a": 2.12}, "birefringence_at_long_wavelengths": 0.107, "birefringence_at_589_nm": 0.12, "abbe_number": null, "onset_of_direct_absorption_at_1_per_μm_eV": 3.1, "onset_above_band_gap_eV": 0.69, "onset_of_direct_absorption_at_10_per_μm_eV": 3.61, "direct_absorption_at_589_nm_per_μm": 0, "efficiency_of_an_ideal_solar_cell_0.5_μm_thick_by_direct_absorption_percent": 4.4}, "ground_state": {"method": "r²SCAN", "program": "dft", "energy_above_hull_meV_per_atom": 6, "magnetic_order": "none"}, "notes_on_the_results": {"notes": ["Every transition is moved up by 0.85 eV, which makes the least direct gap 2.44 eV, as in HSE06. The band gap in HSE06 is 2.41 eV, and without phonons nothing is absorbed between the two.", "The transition across r²SCAN's least direct gap, at Γ, is forbidden or nearly so: its Kane energy 2|p|²/m is under 0.01 eV. The first transition at that point whose mean Kane energy is 1 eV or more lies 0.66 eV higher.", "Direct absorption that is under 1 per μm, but can still matter in a thick piece, begins at the least direct gap of 2.44 eV.", "The polarisations' onsets lie close together: their spread, from where one reaches 1 per μm to where all do, is 0.06 eV.", "Up to 9 eV, the mean ε₂, smoothed by 0.1 eV, has peaks of 2.7 at 4.9 eV, 3.8 at 7.0 eV and 4.3 at 8.6 eV.", "The mean index rises by 0.0774 from 656 to 486 nm, for an Abbe number of 13.9, which doesn't count, since the crystal absorbs at or near those wavelengths.", "Sunlight (AM1.5G) offers 7.3 mA/cm² above the band gap of 2.41 eV, of which a film 500 nm thick on a mirror, with no reflection at its front, absorbs 2.3. With only the radiative loss of a perfect absorber with that gap, a film's efficiency would be 4.4%."]}, "run_times": {"this_property": ["HSE06 single point with band energies (8 atoms, 96 k-points, bands at 1 k-point): 16 s on 16 vCPUs (Intel Xeon).", "r²SCAN single point with independent-particle optics (8 atoms, 144 k-points, 72-point k-mesh for the optics, 58 bands, k·p interpolation between the k-points): 42 s on 4 vCPUs (Intel Xeon).", "r²SCAN single point with independent-particle optics (8 atoms, 144 k-points, 1 k-point for the optics, 12 empty bands): 15 s on 4 vCPUs (Intel Xeon).", "Together these used 8.1 vCPU-minutes."]}}